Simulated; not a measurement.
{"formula": "Pb6S5", "space_group": "C2/m", "property": "surface energy and work function", "of": {"face": "(0 1 0)", "termination": "half a plane of Pb2S, with Pb2S at 2.00 Å and S at 2.15 Å beneath it as cut"}, "method": {"name": "r²SCAN+rVV10 on a slab", "program": "dft", "known_error": "In our r²SCAN tests, work functions were 0.2 eV too low on average and up to 0.7 (37 faces of 16 crystals), and five elements' mean surface energies within 21% of measurement; compounds' are untested."}, "notes": ["The surface stress is rough: in our test on one face of a metal, it went from 0.8 to 1.9 N/m with the mesh and the thickness.", "The cut leaves half of one plane on each side, and a face that ends in a whole plane can have very different values.", "The cut breaks 12.4 Pb–S (2.93 to 2.97 Å) bonds per nm², for the two new faces together.", "The slab is bare and stoichiometric. A learned potential (PET-OMat) chose its cut and starting positions, from which r²SCAN+rVV10 relaxed it. A reconstruction may have been missed, and no other thickness was tried.", "The values leave out spin–orbit coupling."], "caution": "Some of these results are doubtful; see the notes after them.", "values": {"surface_energy_J_per_m2": 0.37, "work_function_eV": null, "tensile_surface_stress_averaged_over_directions_N_per_m": 0.1, "outer_atoms_move_out_from_slab_middle_A": {"S": 0.01, "Pb": -0.14}}, "structure": {"cell": {"a": 7.131, "b": 12.358, "c": 7.203, "beta": 109.28}, "sites": [["Pb", "4i", 0.2595, 0, 0.748], ["Pb", "8j", 0.2384, 0.3404, 0.7402], ["S", "2a", 0, 0, 0], ["S", "4g", 0, 0.3262, 0], ["S", "4h", 0, 0.1658, 0.5]], "relaxed_in": "r²SCAN+rVV10", "starting_structure": "a calculated one from the Alexandria database", "slab": {"atoms": 44, "thickness_A": 12.4, "surface_cell": {"a": 8.3, "b": 11.69, "gamma": 90.6}}}, "ground_state": {"method": "r²SCAN+rVV10", "program": "dft", "energy_above_hull_meV_per_atom": 100, "magnetic_order": "none"}, "notes_on_the_results": {"notes": ["The crystal has next to no gap, but the slab has one of 0.34 eV, and its Fermi level is taken at the middle of that. So its levels are unreliable, and aren't given as values.", "The atoms of so soft a crystal can stay where the learned potential left them, with forces under the limit, so the outer atoms' moves are unsure.", "The remaining notes are on the crystal's structure and ground state.", "Spin–orbit coupling takes the ground state's density of states at the Fermi level from 0.05 to 0.11 per eV per atom."]}, "run_times": {"this_property": ["The learned potential PET-OMat, first guess at the structure, which DFT may not use (11 atoms): 12 s on 4 vCPUs (AMD EPYC).", "The learned potential PET-OMat, screening and relaxations of candidate slabs, 3 runs (at most 112 atoms): from 44 s (1 face) to 7.3 min (17 faces) on 16 vCPUs (AMD EPYC), summing to 9.9 min.", "r²SCAN+rVV10 relaxation in a fixed cell, 3 runs (44 atoms, cell with vacuum): from 87 s (16 k-points, 8 steps) to 1.8 min (15 k-points, 10 steps) on 16 vCPUs, summing to 4.8 min.", "r²SCAN+rVV10 single point, 6 runs: from 38 s (11 atoms, 805 k-points) to 76 s (22 atoms, 385 k-points) on 16 vCPUs, summing to 5.3 min.", "r²SCAN+rVV10 single point with band energies, 3 runs (44 atoms, cell with vacuum): from 43 s (35 k-points, bands at 17 k-points) to 2.3 min (30 k-points, bands at 14 k-points) on 16 vCPUs, summing to 4.7 min.", "Together these used 6.6 vCPU-hours.", "These runs were for 3 cuts of its faces together."]}}